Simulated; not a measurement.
{"formula": "Fe3Si", "space_group": "Fm-3m", "property": "relaxed structure and ground state", "method": {"name": "vdW-DF3-opt2", "program": "VASP 6.6.1", "in_general": "The crystal is relaxed with density functional theory in VASP, a plane-wave PAW code, using vdW-DF3-opt2, a nonlocal van der Waals functional, with spin. DFT starts from a learned potential's guess (PET-MAD or PET-OMat) where that lies near the starting structure, and from the starting structure too where the guess goes far. A few collinear magnetic orders are tried wherever a moment survives, and the relaxation keeps the starting symmetry unless such an order lowers it. All this is at 0 K, for perfectly ordered crystals, without zero-point energy, spin–orbit coupling or a Hubbard U. VASP gives the energies, forces and stresses, and our own optimiser moves the atoms and the cell, with the stress corrected for the finite cutoff.", "caveats": ["This functional's exchange is a GGA's, which makes a magnetic insulator's gap far too narrow, or closes it. In our test rev-vdW-DF2 gave NiCl₂ 1.0 eV, where HSE06 gave 4.2."]}, "notes": ["This functional's exchange is a GGA's, which makes a magnetic insulator's gap far too narrow, or closes it. In our test rev-vdW-DF2 gave NiCl₂ 1.0 eV, where HSE06 gave 4.2."], "values": {"volume_Å3_per_atom": 10.77, "density_g_per_cm3": 7.54, "formation_energy_eV_per_atom": -0.322, "band_gap_eV": 0.0, "magnetic_order": "ferromagnetic", "net_spin_moment_μB_per_formula_unit": 4.89, "largest_atomic_spin_moment_μB": 2.5}, "structure": {"cell": {"a": 5.564}, "sites": [["Fe", "4a", 0, 0, 0], ["Fe", "8c", 0.25, 0.25, 0.25], ["Si", "4b", 0.5, 0.5, 0.5]], "relaxed_in": "vdW-DF3-opt2", "starting_structure": "a measured one from the Crystallography Open Database", "before_relaxation": {"space_group": "Fm-3m", "cell": {"a": 5.662}, "sites": [["Fe", "4a", 0, 0, 0], ["Fe", "8c", 0.25, 0.25, 0.25], ["Si", "4b", 0.5, 0.5, 0.5]]}}, "measured": ["Measured at an unlisted temperature: a = 5.662 Å (Buschow et al., Journal of Magnetism and Magnetic Materials, 1983; COD 9015475). The relaxed volume is 5.1% smaller."], "notes_on_the_results": {"notes": ["Relaxed Fe₃Si: space group Fm-3m, 4 atoms in the primitive cell, 10.77 Å³ per atom, 7.54 g/cm³", "Neighbours: Fe1 has 8 Fe at 2.41 Å and 6 Si at 2.78 Å. Fe2 has 4 Si at 2.41 Å and 10 Fe (4 at 2.41 and 6 at 2.78 Å). Si has 14 Fe (8 at 2.41 and 6 at 2.78 Å). The shortest Si–Si distance is 3.93 Å.", "Formation energy: −0.322 eV per atom, from ferromagnetic bcc Fe (space group Im-3m) and Si (space group Fd-3m).", "Magnetism: ferromagnetic, with a net moment of 4.89 μB per formula unit (μ₀M = 1.324 T). The moments within atomic spheres, whose radii are about 0.4 of each atom's shortest bond and so grow with it, are Fe1 2.50, Fe2 1.26, Si −0.05 μB.", "This is the lowest state found from 14 collinear starts. On the structure relaxed from parallel spins, rougher runs with fewer k-points give the states these energies in meV per Fe, by the share of pairs that are opposed: parallel, 0; 1/4 of Fe1–Fe2 at 2.41 Å, half of Fe2–Fe2 at 2.78 Å and half of Fe1–Fe1 at 3.93 Å, +50; 1/4 of Fe1–Fe2 at 2.41 Å, 1/3 of Fe2–Fe2 at 2.78 Å and half of Fe1–Fe1 at 3.93 Å, +60. With each relaxed and with the full k-points, the best other state lies 48 meV per Fe higher. The list leaves out further states, from +103 up.", "Band gap (vdW-DF3-opt2): none, so it is a metal. The density of states at the Fermi level, averaged over about 0.1 eV, is 0.75 per eV per atom. Its spin polarisation is 10%, in favour of the minority spin."]}, "run_times": {"this_calculation": ["VASP, vdW-DF3-opt2 single point, 16 runs: from 21 s to 6.4 min (both of those: 4 atoms, 8×8×8 k-mesh, spin-polarised, light settings) on 16 vCPUs, summing to 30 min.", "VASP, vdW-DF3-opt2 single point (16 atoms, 128 k-points, spin-polarised, light settings): 3.2 min on 32 vCPUs (AMD EPYC).", "The learned potential PET-OMat, finite-difference Hessian to precondition DFT's relaxation, 3 runs: from 8 s (4 atoms) to 10 s (8 atoms) on 4 vCPUs (AMD EPYC), summing to 28 s.", "VASP, vdW-DF3-opt2 relaxation, 4 runs (spin-polarised): from 1.7 min (4 atoms, 432 k-points, 3 steps) to 6.5 min (8 atoms, 256 k-points, 4 steps) on 16 vCPUs, summing to 17 min.", "VASP, vdW-DF3-opt2 single point with band energies (4 atoms, 14×14×14 k-mesh, bands at 108 k-points, spin-polarised): 49 s on 16 vCPUs (AMD EPYC).", "Together these used 15 vCPU-hours."]}}